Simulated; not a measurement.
{"formula": "MgSiO3", "space_group": "Pbca", "property": "vacancy", "of": {"defect": "Si vacancy", "site": ["Si", "8c", 0.2004, 0.0265, 0.8373], "charge": 0}, "method": {"name": "r²SCAN supercell, relaxed in a fixed cell", "program": "dft", "known_error": "In 25 pure metals the vacancy's energy was 0.3 eV from the measured one on average and up to 1.1 eV off, and five vacancies other than O's in compounds with a gap were 0.2 to 1.1 eV too low; no alloy or metallic compound was checked, and of magnetic compounds only two oxides, whose O vacancies were 0.3 and 0.9 eV too high."}, "notes": ["It is in a supercell of 160 atoms that repeats every 10.2 Å.", "In the compound the chemical potential of Si is at most its element's, and wherever it is lower, the vacancy costs less by as much.", "Only the neutral defect was calculated, though in a crystal with a gap a charged one may cost less.", "An element's sites are numbered in the order in which the structure lists them.", "The remaining notes are on the crystal's structure and ground state.", "The gap in r²SCAN is typically 20 to 30% too narrow, by our tests."], "caution": "Some of these results are doubtful; see the notes after them.", "values": {"formation_energy_with_its_atom_put_in_its_element_eV": 12.68, "the_same_with_no_atom_moved_eV": 15.87, "element_as": "Si (space group Fd-3m)", "change_of_net_moment_muB": 2.0}, "structure": {"cell": {"a": 5.174, "b": 18.238, "c": 8.811}, "sites": [["Mg", "8c", 0.1359, 0.1241, 0.1543], ["Mg", "8c", 0.143, 0.1232, 0.5128], ["Si", "8c", 0.0497, 0.7284, 0.6582], ["Si", "8c", 0.2004, 0.0265, 0.8373], ["O", "8c", 0.0327, 0.6833, 0.1596], ["O", "8c", 0.0412, 0.6889, 0.4973], ["O", "8c", 0.1062, 0.5525, 0.6939], ["O", "8c", 0.1674, 0.1969, 0.7213], ["O", "8c", 0.1882, 0.5674, 0.9827], ["O", "8c", 0.1987, 0.5623, 0.3402]], "relaxed_in": "r²SCAN", "starting_structure": "a measured one from the Crystallography Open Database"}, "ground_state": {"method": "r²SCAN", "program": "dft", "energy_above_hull_meV_per_atom": 0, "magnetic_order": "none"}, "notes_on_the_results": {"notes": ["Of the sites that DFT relaxed, the cheapest is Si2.", "Relaxing moves the nearest atoms: 4 O by between 1.05 Å inwards and 0.42 Å outwards. That counts only the distance from the site, and the whole move is up to 1.58 Å. The distances that shorten by 0.4 Å or more, to under 3.6 Å, are 1 Mg–O from 2.43 to 1.96 Å, 1 O–O from 2.74 to 1.27 Å, 1 Mg–O from 3.49 to 2.93 Å, 1 Mg–O from 4.36 to 3.02 Å, 1 Mg–O from 4.54 to 3.24 Å, 1 O–Si from 4.30 to 3.26 Å and 4 more, which may include new bonds.", "The crystal's gap in r²SCAN is 5.69 eV, and the vacancy leaves 4.0 electrons in it, about 0.5 eV above the valence band, and 2.0 empty states in it, about 2.1 eV above the valence band. Further filled levels lie up to about 0.2 eV above the valence band.", "Many real oxides, nitrides and halides trap a hole on one or two anions beside a cation's vacancy, and a functional without exact exchange tends to spread it. So such a vacancy's empty levels may lie much deeper in the gap, and nothing here shows that it is a shallow acceptor.", "A learned potential (PET-OMat) gave DFT its first guesses. It also pushed the atoms around this vacancy to look for other minima, and the lowest that it reached in that way led DFT to a higher form. 12 further starting structures for DFT had a new bond or two between the vacancy's anions. Those gave no clearly lower form. Each guess in which two O had paired was also relaxed with spin on them from its first step. That gave the lowest form. Such a search can miss a still lower form. Also relaxed: Si1 from a pushed guess, 0.15 eV higher (its largest move is O's 1.67 Å, its shortest new contact is O–O at 1.43 Å and its highest filled level lies about 1.3 eV above the valence band); Si2 from a pushed guess, 0.21 eV higher (its largest move is O's 1.53 Å, its shortest new contact is O–O at 1.42 Å and its highest filled level lies about 1.0 eV above the valence band); Si1 from a starting structure with bonded anions, 0.57 eV higher (its largest move is O's 1.53 Å, its shortest new contact is O–O at 1.29 Å and its highest filled level lies about 1.0 eV above the valence band); Si2 from a starting structure with bonded anions, 0.96 eV higher; Si2 from a starting structure with bonded anions, 1.69 eV higher; Si1 from a starting structure with bonded anions, 1.73 eV higher; Si2 from a starting structure with bonded anions, 1.76 eV higher; Si1 from the undistorted crystal, 1.82 eV higher; Si1 from a starting structure with bonded anions, 1.89 eV higher; Si2 from a starting structure with bonded anions, 2.50 eV higher; Si2 from a starting structure with bonded anions, 2.79 eV higher. Part of that comparison is only on the relaxation's coarser k-points."]}, "run_times": {"this_property": ["Choice of a supercell: 2 s on 16 vCPUs (AMD EPYC).", "The learned potential PET-OMat, relaxations of a supercell with a vacancy (159 atoms, 2 defect positions): 5.1 min on 16 vCPUs (Intel Xeon).", "r²SCAN relaxation in a fixed cell, 20 runs (4 k-points): from 47 s (159 atoms, 7 steps) to 6.2 min (159 atoms, spin-polarised, 14 steps) on 16 vCPUs, summing to 48 min.", "r²SCAN single point, 36 runs: from 24 s (80 atoms, 32 k-points) to 4.8 min (159 atoms, 16 k-points, spin-polarised) on 16 vCPUs, summing to 43 min.", "r²SCAN single point, 5 runs: from 26 s (80 atoms, 8 k-points) to 15 min (159 atoms, 4 k-points, spin-polarised) on 4 vCPUs, summing to 30 min.", "Together these used 28 vCPU-hours.", "Its runs, timed or not, include those on the perfect crystal, but not any shared ones behind its element's energy."]}}